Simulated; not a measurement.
{"formula": "CsMgPdCl6", "space_group": "C2", "property": "band gap", "method": {"name": "HSE06, without phonons or spin–orbit coupling", "program": "dft", "known_error": "In our one test on a magnet of a 4d or 5d metal HSE06's gap was about 2 eV wider than the measured one, and in 44 magnetic insulators of 3d metals it missed by 0.7 eV on average."}, "notes": ["The least direct gap is taken within one spin.", "HSE06's band edges were sought on its k-mesh, at points where the ground state's bands lie at or near their edges, and where its own levels pointed to a narrower gap. So a place that symmetry doesn't fix is usually taken from those bands, and is only rough.", "Coordinates of k are in the reciprocal axes of the conventional cell.", "The remaining notes are on the crystal's structure and ground state.", "r²SCAN+rVV10 can choose the wrong magnetic order, or give one to a crystal that really has none."], "caution": "The crystal's structure or ground state is in some doubt; see the notes after the results.", "structure": {"cell": {"a": 6.449, "b": 10.669, "c": 7.86, "beta": 92.43}, "sites": [["Cs", "2a", 0, 0, 0], ["Mg", "2b", 0, 0.6646, 0.5], ["Pd", "2b", 0, 0.3224, 0.5], ["Cl", "4c", 0.1412, 0.4817, 0.6716], ["Cl", "4c", 0.1761, 0.171, 0.6682], ["Cl", "4c", 0.1875, 0.806, 0.6946]], "relaxed_in": "r²SCAN+rVV10", "starting_structure": "a calculated one from the Alexandria database"}, "values": {"band_gap_eV": 1.84, "gap_type": "indirect", "valence_top_at": "Γ", "conduction_bottom_at": "near k = (0, 0.67, 0.5)", "least_direct_gap_eV": 1.89, "least_direct_gap_at": "near k = (0, 0.53, 0.5)", "sizes_of_the_largest_moments_within_atomic_spheres_μB": {"Pd": 0.55, "Cl": 0.14}}, "ground_state": {"method": "r²SCAN+rVV10", "program": "dft", "energy_above_hull_meV_per_atom": 77, "band_gap_eV": 0.77, "magnetic_order": "ferromagnetic", "kind_of_order_is_decided_in_this_method": false}, "notes_on_the_results": {"notes": ["Both edges belong to the majority spin.", "The remaining notes are on the crystal's structure and ground state.", "The magnetic order is undecided, since the lowest states are too close to rank with confidence."]}, "run_times": {"this_property": ["HSE06 single point with band energies (9 atoms, 30 k-points, bands at 6 k-points, spin-polarised): 47 s on 16 vCPUs (Intel Xeon)."]}}